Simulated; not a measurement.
{"formula": "CaFeOS", "space_group": "P6_3mc", "property": "electric field gradients and quadrupole couplings", "method": {"name": "r²SCAN", "program": "dft", "known_error": "In our tests on 74 crystals, none a known magnet or with a U, 83 quadrupole couplings lay typically 10% from the measured ones, but small ones can be far off, and in four salts with nearly degenerate d orbitals Fe's Mössbauer splittings were mostly 1.6 to 3 times too large."}, "notes": ["The gradients are for atoms at rest. Vzz is the tensor's principal value of largest size. A coupling is the size of eQVzz/h, for the isotope's tabulated quadrupole moment Q (Stone, IAEA, INDC(NDS)-0833, 2021).", "The gradients are those of the magnetic state, whose order, uneven filling of the orbitals or slight distortion can give a site a gradient or an asymmetry that the structure's symmetry forbids. Where it makes a site's atoms differ, the largest is given. An NQR line leaves out the hyperfine field of that order, which would split it.", "The remaining notes are on the crystal's structure and ground state.", "r²SCAN can choose the wrong magnetic order, or give one to a crystal that really has none.", "r²SCAN puts the magnetic metals Cr, Fe and Co too low in energy beside many of their compounds, so this crystal's energy above the hull may be too high."], "caution": "Some of these results are doubtful; see the notes after them.", "values": {"sites": {"Ca": {"Vzz_1e21_V_per_m2": 3.87, "asymmetry": 0.04, "isotope": "43Ca", "quadrupole_coupling_size_MHz": 3.82, "highest_NQR_line_MHz": 0.818}, "Fe": {"Vzz_1e21_V_per_m2": 9.67, "asymmetry": 0.86}, "O": {"Vzz_1e21_V_per_m2": 1.89, "asymmetry": 0.13, "Vzz_axis": "along c (towards a neighbouring Fe)", "isotope": "17O", "quadrupole_coupling_size_MHz": 1.17, "highest_NQR_line_MHz": 0.35}, "S": {"Vzz_1e21_V_per_m2": -1.42, "asymmetry": 0.22, "isotope": "33S", "quadrupole_coupling_size_MHz": 2.38, "highest_NQR_line_MHz": 1.2}}}, "structure": {"cell": {"a": 3.753, "c": 11.154}, "sites": [["Ca", "2b", "1/3", "2/3", 0], ["Fe", "2a", 0, 0, 0.2342], ["O", "2a", 0, 0, 0.0678], ["S", "2b", "1/3", "2/3", 0.3164]], "relaxed_in": "r²SCAN", "starting_structure": "a measured one from the Crystallography Open Database"}, "ground_state": {"method": "r²SCAN", "program": "dft", "energy_above_hull_meV_per_atom": 44, "magnetic_order": "antiferromagnetic"}, "notes_on_the_results": {"notes": ["Among the atoms of O, Vzz lies along 2 different directions.", "By Löwdin's projections, O's p orbital along the axis of Vzz holds 1.67 electrons, and the two across it 1.72 each on average. These counts move charge from anions to cations, so they compare only between sites with like neighbours, and to about 0.03 electron. In our tests an imbalance of under 0.2 electron followed the gradient poorly.", "Where the asymmetry is near 1, Vzz's sign and axis say little.", "The remaining notes are on the crystal's structure and ground state.", "In its magnetic order, a distortion shifts atoms by up to 0.08 Å, which is averaged out in the structure that is given.", "Without a U, the gap in r²SCAN of a compound with moments on an open d shell can be several times too narrow."]}, "run_times": {"this_property": ["r²SCAN single point with electric field gradients (16 atoms, 288 k-points, spin-polarised): 34 s on 16 vCPUs (AMD EPYC).", "r²SCAN single point (16 atoms, 288 k-points, spin-polarised): 39 s on 16 vCPUs (AMD EPYC).", "Together these used 19 vCPU-minutes."]}}